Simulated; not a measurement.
{"formula": "SrNbNiAs2", "space_group": "I-4m2", "property": "orbital make-up of the electronic states", "method": {"name": "r²SCAN, with Löwdin's projections of the states", "program": "our DFT code", "known_error": "In our tests on 61 crystals, our DFT code and VASP agreed within 0.05 eV on a centre and 1 point on a share nine times in ten, but another choice of orbitals often changes a share by 10 to 60% of itself, and typically moves a centre by 0.1 eV, or by 0.3 for an early metal's d and 0.7 for a metal's p."}, "notes": ["Our DFT code projects the states on free atoms' orbitals, made orthogonal by Löwdin's method, and our own script averages over energy, so counts and shares are approximate.", "A shell's centre is the mean energy of the middle 80% of its filled states, over all its element's atoms, and its marks are the means around their 10% and 90% points. Its count includes its share of the bonds, so a formally empty shell has one too.", "Energies are from the Fermi level, and states are counted down to −12 eV, or −17 for Nb 4d, As 4s and As 4p. A shell may have gaps between its marks, so its centre is a mean and needn't be a level. Weight in a distant band can pull a mark far out, and the centre too.", "Densities of states are of both spins, and are converged to about 5%, except beside narrow peaks and in dips. Those at the Fermi level are averaged over about 0.1 eV, so beside a steep edge they take in its tail.", "The rest of the states lies in shells that aren't named, such as most elements' outer s, or in no orbital, as between the atoms. Most metals' empty p shells aren't projected on, so their neighbours' counts and shares take in part of that weight.", "The empty d shell of Sr is projected on for the shares, and not for the counts.", "The d shell of Sr is wide enough to take in part of the neighbours' states, so its weight at the Fermi level can be too high."], "caution": "The crystal's structure or ground state is in some doubt; see the notes after the results.", "values": {"filled_shells": {"Nb 4d": {"electrons_per_atom": 4.5, "centre_eV": -2.96, "lower_mark_eV": null, "upper_mark_eV": -0.4}, "Ni 3d": {"electrons_per_atom": 8.9, "centre_eV": -1.91, "lower_mark_eV": -3.6, "upper_mark_eV": -0.9}, "As 4s": {"electrons_per_atom": 1.6, "centre_eV": -11.75, "lower_mark_eV": -12.3, "upper_mark_eV": -8.7}, "As 4p": {"electrons_per_atom": 4.0, "centre_eV": -3.87, "lower_mark_eV": -5.4, "upper_mark_eV": -1.9}}, "states_at_the_fermi_level_per_eV_per_atom": 0.69, "mean_states_per_eV_per_atom_in_ranges_from_the_fermi_level": {"−1.5 to 0 eV": 0.64, "−0.3 to 0 eV": 0.53, "0 to 0.3 eV": 0.79, "0 to 1.5 eV": 0.67}, "shares_at_the_fermi_level_percent": {"Nb 4d": 54, "Ni 3d": 20, "As 4p": 10, "Sr 4d": 9, "As 4s": 1, "the rest": 6}, "states_at_the_fermi_level_per_eV_per_atom_of_its_element": {"Sr 4d": 0.31, "Nb 4d": 1.87, "Ni 3d": 0.69, "As 4s": 0.022, "As 4p": 0.18}}, "structure": {"cell": {"a": 3.985, "c": 13.129}, "sites": [["Sr", "2a", 0, 0, 0], ["Nb", "2c", 0, 0.5, 0.25], ["Ni", "2d", 0, 0.5, 0.75], ["As", "4e", 0, 0, 0.3657]], "relaxed_in": "r²SCAN", "starting_structure": "a calculated one from the Alexandria database"}, "ground_state": {"method": "r²SCAN", "program": "our DFT code", "energy_above_hull_meV_per_atom": 85, "magnetic_order": "ferromagnetic", "kind_of_order_is_decided_in_this_method": false}, "notes_on_the_results": {"notes": ["Part of Nb 4d lies far down, among the s bands, which pull its lower mark down to −7.0 eV, so that isn't given as a value.", "Within 1.5 eV of the Fermi level the density of states, per eV and atom and averaged over about 0.1 eV, is highest (1.12) at −1.35 eV. Within 1.5 eV of the Fermi level it is lowest (0.30) at −0.45 eV.", "The remaining notes are on the crystal's structure and ground state.", "The magnetic order is undecided, since the lowest states are too close to rank with confidence. DFT often gives a metal weak moments that the real one lacks, so this one's may not be real."]}, "run_times": {"this_property": ["Our DFT code, r²SCAN single point with density of states, 2 runs (5 atoms, 9×9×9 k-mesh, 17×17×17 k-mesh for the density of states, spin-polarised): 30 to 31 s each on 16 vCPUs (AMD EPYC).", "Of these, the runs added for the analysis of the shells (methods run: r²SCAN) used 8.3 vCPU-minutes.", "Of these, the runs added for the analysis of the Fermi level (methods run: r²SCAN) used 8.0 vCPU-minutes.", "A calculation may also rest on runs that weren't added for it."]}}